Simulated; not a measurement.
{"formula": "Sc3AgIn2", "space_group": "P4/mmm", "property": "a calculation that gave no result", "of": {"calculation": "magnetocrystalline anisotropy", "settings": {"functional": "r2SCAN", "self-consistent": false}}, "method": {"name": "magnetocrystalline anisotropy, for the crystal as relaxed in r²SCAN", "program": "dft"}, "notes": ["The remaining notes are on the crystal's structure and ground state.", "r²SCAN can give a metal moments that are too large, or that the real one lacks, and can choose the wrong order."], "structure": {"cell": {"a": 3.353, "c": 11.514}, "sites": [["Sc", "1a", 0, 0, 0], ["Sc", "2g", 0, 0, 0.3486], ["Ag", "1d", 0.5, 0.5, 0.5], ["In", "2h", 0.5, 0.5, 0.1765]], "relaxed_in": "r²SCAN", "starting_structure": "a calculated one from the Alexandria database"}, "ground_state": {"method": "r²SCAN", "program": "dft", "energy_above_hull_meV_per_atom": 19, "magnetic_order": "antiferromagnetic"}, "notes_on_the_results": {"notes": ["The anisotropy is not settled, since the spins' response to spin–orbit coupling could not be solved."]}, "run_times": {"this_calculation": ["r²SCAN single point with force-theorem magnetic anisotropy, stopped by an error (12 atoms, 162 k-points, spin-polarised): 45 s on 16 vCPUs (AMD EPYC)."]}}